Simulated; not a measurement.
{"formula": "La4Zr3O12", "space_group": "P-1", "property": "quasiparticle band gap", "method": {"name": "G₀W₀ from r²SCAN with the DFT code's correction for the incomplete basis and the self-energy's off-diagonal terms, without phonons or spin–orbit coupling, but for the values that name the coupling", "program": "The DFT code, with the basis correction and the off-diagonal terms from", "known_error": "In our tests on 3 compounds of La or Th, G₀W₀ from r²SCAN with the basis correction and the off-diagonal terms missed 3 measured band gaps by 0.4 eV on average (by 7% in the median) and by 0.6 at worst, and was always too wide. Spin–orbit coupling was included in those tests."}, "notes": ["For the gap with spin–orbit coupling, each band edge is moved as the coupling moves it in r²SCAN.", "Excitons absorb light below this gap: by some tens of meV in a covalent semiconductor, by up to several tenths of an eV in an oxide, and by 1 to 4 eV where molecular ions or separate groups, such as NO₂⁻ or VO₄³⁻, hold them.", "Coordinates of k are in the reciprocal axes of the conventional cell."], "caution": "The crystal's structure or ground state is in some doubt; see the notes after the results.", "values": {"band_gap_eV": 5.82, "gap_type": "indirect", "valence_top_at": "near k = (−0.36, 0.25, 0.5)", "conduction_bottom_at": "Γ", "least_direct_gap_eV": 5.92, "least_direct_gap_at": "zone-boundary point k = (0.5, 0, 0)", "numerical_error_eV": 0.26, "quasiparticle_weight_at_valence_top": 0.76, "quasiparticle_weight_at_conduction_bottom": 0.81, "gap_between_the_same_states_in_r²SCAN_eV": 4.37, "gap_between_the_same_states_with_bare_exchange_eV": 14.7, "band_gap_with_spin_orbit_eV": 5.82, "least_direct_gap_with_spin_orbit_eV": 5.92}, "structure": {"cell": {"a": 6.545, "b": 6.63, "c": 6.856, "alpha": 99.53, "beta": 97.07, "gamma": 100.71}, "sites": [["La", "2i", 0.2941, 0.1359, 0.6011], ["La", "2i", 0.3801, 0.701, 0.871], ["Zr", "1a", 0, 0, 0], ["Zr", "2i", 0.1546, 0.5958, 0.3372], ["O", "2i", 0.006, 0.3111, 0.1427], ["O", "2i", 0.0803, 0.8875, 0.2807], ["O", "2i", 0.1611, 0.4363, 0.5769], ["O", "2i", 0.3059, 0.0599, 0.9381], ["O", "2i", 0.3943, 0.8055, 0.5568], ["O", "2i", 0.4108, 0.5848, 0.1891]], "relaxed_in": "r²SCAN", "starting_structure": "a guess, made by putting other elements into another crystal's structure, and relaxing or resizing it with learned potentials"}, "ground_state": {"method": "r²SCAN", "program": "dft", "energy_above_hull_meV_per_atom": 41, "band_gap_eV": 4.37, "magnetic_order": "none"}, "notes_on_the_results": {"notes": ["On 18 k-points, with the screening and the empty bands cut off at 100 eV, G₀W₀'s gap is an unconverged 5.62 eV between the two states that form the edges with the basis correction, but before the bands mix. Extrapolating the mesh, from 8 and 18 points, changes that by 0.00 eV. The DFT code's own correction for the incomplete basis, taken from two further runs on that finer mesh, one without it and one with it and with the program's own choice of bands and screening cutoff, changes it by +0.31 eV. The self-energy's off-diagonal terms, which let the bands mix, are from one more run on that mesh, with more bands, and change the gap by −0.11 eV. An edge lies between the mesh's points, where the correction is interpolated. The numerical error is about ±0.26 eV, mostly from the basis. The basis's share of that error isn't measured for this crystal, but is taken as 40% of the correction, and at least 0.25 eV. That of the mixing is taken as 1% of the gap.", "r²SCAN can mix the empty f levels of La with the d levels, which the off-diagonal terms can undo.", "The weights Z, the gaps between the same states and any remark on the bands' order are for the states before they mix.", "The compact f levels of La converge very slowly with the basis in GW, so where they form a band edge, the gap rests on the DFT code's correction for that basis, and may be off by a few tenths of an eV.", "Spin–orbit coupling changes r²SCAN's gap by under 0.02 eV.", "The quasiparticle equation is linearised, but for the off-diagonal terms' effect, which is the difference between its roots with and without them. The weights Z are from the runs without the basis correction.", "The DFT code gives the quasiparticle levels and their correction for the basis, and our own scripts extrapolate them in k-points and interpolate them onto a denser mesh of k-points.", "The remaining notes are on the crystal's structure and ground state.", "Learned potentials relaxed some other structures of this formula and put them higher, and DFT didn't calculate them, so one may still be lower."]}, "run_times": {"this_property": ["G₀W₀@r²SCAN quasiparticle energies with their ground state (19 atoms, 8 k-points, 722 bands, 100 eV screening cutoff): 60 s on 4 vCPUs (AMD EPYC).", "G₀W₀@r²SCAN quasiparticle energies with their ground state (19 atoms, 18 k-points, 722 bands, 100 eV screening cutoff): 37 s on 16 vCPUs (AMD EPYC).", "r²SCAN single point with band energies, 2 runs (19 atoms, 36 k-points): 17 s (bands at 10 k-points) and 17 s (bands at 3 k-points) on 4 vCPUs (AMD EPYC).", "G₀W₀@r²SCAN quasiparticle energies without the basis correction, with their ground state (19 atoms, 18 k-points, 722 bands, 100 eV screening cutoff): 2.4 min on 4 vCPUs (Intel Xeon).", "G₀W₀@r²SCAN quasiparticle energies with the basis correction, with their ground state (19 atoms, 18 k-points, 517 bands, 101 eV screening cutoff): 2.8 min on 4 vCPUs (Intel Xeon).", "G₀W₀@r²SCAN quasiparticle energies with the basis correction and off-diagonal terms, with their ground state (19 atoms, 18 k-points, 633 bands, 101 eV screening cutoff): 13 min on 4 vCPUs (Intel Xeon).", "r²SCAN+SOC single point with band energies (19 atoms, 36 k-points, with a search for the band edges over many further k-points): 27 s on 16 vCPUs (AMD EPYC).", "Together these used 98 vCPU-minutes."]}}